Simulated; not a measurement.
{"step": "O–H + H′₂ → O–H′ + HH′", "site": "a dangling bond on O, backed by one Si", "place": "5.3 Å into the amorphous SiO₂ from interface 1, strained Si₀.₅Ge₀.₅(001) under SiO₂", "stack": "SiO₂ on strained Si₀.₅Ge₀.₅(001)", "series": ["the step X–H + H′₂ → X–H′ + HH′ (X is the site's own atom), at the dangling bonds in a stack of SiO₂ on strained Si₀.₅Ge₀.₅(001)", "X–H + H′₂ → X–H′ + HH′ (X is the site's own atom), at the dangling bond that H115 leaves in a stack of SiO₂ on Si(001) (model 3), and in stacks of the same bonding, by the channel's share of Ge"], "model": "The clean cell has 208 atoms and is 10.9 × 10.9 Å in the plane. It repeats 18 Å of Si₀.₅Ge₀.₅ and 12 Å of amorphous SiO₂, with no vacuum. In the plane the Si₀.₅Ge₀.₅ has r²SCAN's lattice constant of Si (a = 5.444 Å). The alloy is ordered, but its atoms that bond to the film's anions are all Si, and so are those that bear H. Its band edges are those of a 16-atom cell, which in r²SCAN lay within 0.06 eV (about 10% of the gap) of the mean of six random 64-atom ones. The film is one small, fully bonded network of about 2.2 g/cm³, which stands in for the glass. The channel's atoms with one, two and three bonds to O number 2, 5 and 2 at interface 1, and 2, 5 and 0 at interface 2. The cell has the bonds of a model of SiO₂ on Si(001). That is one of 48 networks that were annealed by switching bonds under a model of springs, with six H atoms on chosen sorts of site. The learned potential PET-MAD relaxed the lowest, and r²SCAN chose among eight for a low energy, a clean gap, a small field in the channel and a usual density. The cell was aged until 47 anneals and pushes with PET-MAD proposed nothing that r²SCAN put 0.01 eV lower. r²SCAN then relaxed its atoms and its period. A real interface has many local structures, and this is only one. The disorder of so small a cell leaves a built-in field of about 0.5 V/nm in the film, in HSE06, which shifts its levels with depth.", "method": "Plane-wave PAW DFT in our DFT code, with waves that fade out about a cutoff of 510 eV and end at 561, the one k-point (¼, ¼, ¼) and 0.01 eV of Gaussian smearing. A model of springs sketched routes for this step, with its possible partners and the sides from which they meet. A learned potential followed those, and proposed 3 routes. The meta-GGA r²SCAN took a single point at each one's top, and relaxed the ends of each, with all atoms free in a fixed lattice. It ran a climbing-image nudged elastic band of five inner images on 3 of them, and the one with about the lowest top is given, with a preference for the named bonds and for low ends. The screened hybrid HSE06 then relaxed that route's ends and band again. The values in the double range-separated hybrid HISS are single points on HSE06's structures. The values in r²SCAN+rVV10 and the GGA RPBE are single points on r²SCAN's structures. The periodic images of each stage's fitted dipole are removed by this study's own model of layered dielectrics. Every functional's start, top and end were solved with a search for lower electronic states. This is one step at one site of one model, and another mechanism can be lower. The energies have no vibrations, tunnelling or temperature.", "known_errors": "Against 10 measured activation energies of H₂'s reaction with dangling bonds and of the H's loss, with zero-point terms, HSE06 was 0.35 eV off on average (16% of their size). That missed our marks, but beat predicting no change between like cases. The others' mean misses were: HISS 0.36 eV (17%), r²SCAN 0.39 eV (18%). At the Si and Ge of a channel, its barriers counted from H₂ in the gas were on average 0.33 eV too low (21%), and its energies to free an H atom 0.48 eV too high (18%). Some of the measured barriers count from H₂ dissolved in the oxide, which could move that first error by 0.1 eV (6%) either way. Those are all in Si, SiGe, SiC or SiO₂, and no other material's, passivant's or step's energy was checked. In 162 cases drawn at random, a wider search from another seed found a top over 0.1 eV lower in r²SCAN for 11, by up to 1.05 eV (65% of its barrier). In 124 cases, VASP's r²SCAN barrier on the same structures differed by 0.01 eV on average (0.9%).", "notes": ["In r²SCAN another route's start, with the reactants placed otherwise, lies 0.15 eV under this one's, so the barrier from there is that much higher.", "In r²SCAN another route's end, with the products placed otherwise, lies 0.07 eV under this one's, so the barrier from there is that much higher."], "conventions": "The reaction energy is the end's less the start's. Each is this route's own local minimum, with the reactants or the products side by side, and their lowest form can lie well under it. Atoms keep their numbers in the clean stack, but for added ones and the site's own H, which follow those, and z runs across the layers. Each near atom is given in one periodic image, so a bond may cross the cell's edge. An IAO charge is an atom's charge in our DFT code's intrinsic atomic orbitals.", "bonds_in_HSE06": {"broken": ["O114–H209", "H210–H211"], "formed": ["O114–H210", "H209–H211"]}, "barrier_eV": {"HSE06": 2.8, "HISS": 3.02, "r²SCAN": 2.75, "r²SCAN+rVV10": 2.74, "RPBE": 2.61}, "reverse_barrier_eV": {"HSE06": 2.89, "HISS": 3.1, "r²SCAN": 2.81, "r²SCAN+rVV10": 2.8, "RPBE": 2.79}, "reaction_energy_eV": {"HSE06": -0.09, "HISS": -0.08, "r²SCAN": -0.06, "r²SCAN+rVV10": -0.06, "RPBE": -0.18}, "eV over the neutral passivated site alone and H₂ in the gas": {"start": {"HSE06": 0.17, "HISS": 0.12, "r²SCAN": 0.13, "r²SCAN+rVV10": 0.04, "RPBE": 0.38}, "top": {"HSE06": 2.97, "HISS": 3.14, "r²SCAN": 2.88, "r²SCAN+rVV10": 2.78, "RPBE": 2.99}, "end": {"HSE06": 0.08, "HISS": 0.04, "r²SCAN": 0.06, "r²SCAN+rVV10": -0.02, "RPBE": 0.2}}, "agreement_of_the_functionals": {"spread_of_the_barrier": "0.41 eV, or 15% of HSE06's barrier", "all_give_the_reaction_energy_one_sign": true}, "paths": {"HSE06": {"distance_along_it_angstrom": [0.0, 1.7, 3.1, 4.18, 6.3, 7.1, 8.47], "uncorrected_energy_eV": [0.0, 2.8, 0.03, 0.02, -0.05, -0.06, -0.09], "lengths_angstrom": {"O114–H209": [0.96, 1.37, 2.63, 2.72, 2.97, 3.23, 2.66], "O114–H210": [2.59, 1.37, 0.96, 0.96, 0.96, 0.95, 0.96], "H209–H211": [2.33, 0.98, 0.75, 0.75, 0.75, 0.74, 0.74], "H210–H211": [0.74, 0.97, 1.8, 1.84, 2.04, 2.44, 3.83]}}, "r²SCAN": {"distance_along_it_angstrom": [0.0, 1.74, 3.56, 4.17, 5.81, 7.64, 8.95], "uncorrected_energy_eV": [0.0, 2.75, 0.01, 0.02, 0.02, -0.04, -0.06], "lengths_angstrom": {"O114–H209": [0.96, 1.38, 2.87, 2.78, 2.82, 3.15, 2.64], "O114–H210": [2.63, 1.38, 0.96, 0.96, 0.96, 0.96, 0.96], "H209–H211": [2.39, 0.98, 0.74, 0.74, 0.74, 0.74, 0.74], "H210–H211": [0.74, 0.98, 1.88, 1.86, 2.01, 2.54, 3.84]}}}, "hydrogen's_vibrations_in_r²SCAN": {"moving_atoms_with_all_others_held": ["H209", "H210", "H211"], "harmonic_modes_per_cm": {"start": [193, 234, 250, 271, 386, 409, 745, 3753, 4429], "top": ["2496i", 162, 285, 487, 940, 1226, 1570, 2375, 2635], "end": [129, 176, 187, 260, 266, 316, 729, 3750, 4408]}, "zero_point_energy_to_add_eV": {"barrier": {"H": -0.061, "D": -0.043}, "reverse_barrier": {"H": -0.033, "D": -0.024}, "reaction_energy": {"H": -0.028, "D": -0.02}}}, "rates": {"about": "Estimates as (kT/h) exp(−barrier/kT), with any zero-point term above, and with no entropy or tunnelling. They are for atoms that already lie as at that end, so the supply of a reactant isn't in them. A barrier under 0.15 eV has none, nor has a path with no top between its ends, or an end that is held or that lies over a dip. The isotope ratio is from the harmonic partition functions of the modes above. An error of 0.1 eV is a factor of 18 at 125 °C, and of 6 at 400 °C.", "forward at 125 °C": {"log10_per_second": {"HSE06": -21.8, "HISS": -24.5, "r²SCAN": -21.1, "r²SCAN+rVV10": -21.0, "RPBE": -19.3}, "spread_in_decades": 5.2, "rate_over_that_with_D_for_every_moving_H": 3.2}, "forward at 400 °C": {"log10_per_second": {"HSE06": -7.4, "HISS": -9.0, "r²SCAN": -7.0, "r²SCAN+rVV10": -6.9, "RPBE": -5.9}, "spread_in_decades": 3.1, "rate_over_that_with_D_for_every_moving_H": 2.6}, "reverse at 125 °C": {"log10_per_second": {"HSE06": -23.2, "HISS": -25.9, "r²SCAN": -22.2, "r²SCAN+rVV10": -22.1, "RPBE": -22.0}, "spread_in_decades": 3.9, "rate_over_that_with_D_for_every_moving_H": 3.0}, "reverse at 400 °C": {"log10_per_second": {"HSE06": -8.2, "HISS": -9.8, "r²SCAN": -7.6, "r²SCAN+rVV10": -7.6, "RPBE": -7.5}, "spread_in_decades": 2.3, "rate_over_that_with_D_for_every_moving_H": 2.5}}, "electrons_in_HSE06": {"gap of Si₀.₅Ge₀.₅, eV": 0.74, "start": {"iao_charges": {"H209": 0.42, "H210": 0.02, "H211": -0.02, "O114": -0.85}}, "top": {"iao_charges": {"H209": 0.31, "H210": 0.31, "H211": -0.06, "O114": -0.93}}, "end": {"iao_charges": {"H209": 0.0, "H210": 0.42, "H211": -0.01, "O114": -0.86}}}, "ends_in_HSE06": {"start": [{"atom": "H209", "bonds_angstrom": {"O114": 0.956}}, {"atom": "H210", "bonds_angstrom": {"H211": 0.743}}, {"atom": "H211", "bonds_angstrom": {"H210": 0.743}}, {"atom": "O114", "bonds_angstrom": {"H209": 0.956, "Si124": 1.614}, "bond_angles_degrees": [121.9]}], "end": [{"atom": "H209", "bonds_angstrom": {"H211": 0.745}}, {"atom": "H210", "bonds_angstrom": {"O114": 0.956}}, {"atom": "H211", "bonds_angstrom": {"H209": 0.745}}, {"atom": "O114", "bonds_angstrom": {"H210": 0.956, "Si124": 1.615}, "bond_angles_degrees": [122.8]}]}, "near_atoms_in_HSE06_angstrom": {"start": {"H211": [-0.54, -0.38, 0.41], "H210": [0.16, -0.42, 0.15], "H209": [0.12, 1.75, -0.28], "O114": [0.91, 1.87, -0.8], "O162": [-0.2, 1.83, 2.19], "O145": [-0.18, -2.7, -1.18], "H113": [1.87, -1.21, 1.96], "O150": [-2.52, 0.59, 1.57], "O149": [-3.12, 0.03, -0.87], "O195": [0.4, -3.18, 1.33], "Si124": [0.85, 2.39, -2.32], "Si136": [-1.68, 1.36, 2.71], "O177": [-0.35, 1.66, -3.11], "Si112": [1.17, -2.38, 2.5], "Si121": [-0.31, -3.76, 0.02], "Si141": [-3.76, 0.32, 0.57], "Si142": [1.08, 2.69, 2.7], "O148": [1.77, 3.49, 1.51], "O157": [2.29, 2.04, -2.97], "O158": [4.25, 1.61, -1.19], "O166": [0.6, 4.0, -2.46], "O172": [3.68, -0.13, -3.16], "Si127": [3.75, 1.42, -2.71], "O168": [2.54, 4.35, -0.81], "O206": [3.91, -2.6, -2.38], "Si126": [1.36, 5.13, -1.58], "Si135": [4.65, -1.41, -3.2]}, "top, those over 0.1 Å from the start": {"H211": [0.0, 0.0, 0.0], "H210": [0.7, 0.49, -0.46], "H209": [-0.1, 0.94, -0.22], "O114": [0.78, 1.81, -0.82], "O177": [-0.33, 1.69, -3.21]}, "end, those over 0.1 Å from the start": {"H211": [2.44, -1.1, -0.66], "H210": [0.08, 1.88, -0.2], "H209": [2.12, -0.47, -0.41]}}, "other_routes_in_r²SCAN": ["Its top lies 0.02 eV over the given one's.", "Its top lies 0.08 eV over the given one's."], "run_times": ["r²SCAN relaxation in our DFT code (208 atoms): 57 s on 16 vCPUs (AMD EPYC).", "r²SCAN single point with a search for lower states in our DFT code, 4 runs (208 to 210 atoms): 113 to 366 s each on 16 vCPUs (AMD EPYC, AMD EPYC 9755, Intel Xeon).", "sketches of the reaction's routes from a model of springs: 5 s on 2 vCPUs (AMD EPYC).", "searches for saddles and their ends with a learned potential, and not DFT (210 atoms): 90 s on one shared H100.", "r²SCAN single point in our DFT code, 3 runs (210 atoms): 48 to 71 s each on 16 vCPUs (Intel Xeon).", "r²SCAN relaxation of a reaction's end in our DFT code, 6 runs (210 atoms): 109 to 321 s each on 16 vCPUs (AMD EPYC, Intel Xeon).", "r²SCAN elastic band in our DFT code, 3 runs (210 atoms): 1,199 to 3,798 s each on 16 vCPUs (AMD EPYC, Intel Xeon).", "HSE06 relaxation in our DFT code (208 atoms): 292 s on 16 vCPUs (AMD EPYC).", "HSE06 single point with a search for lower states in our DFT code (208 atoms): 31 s on one H200.", "HSE06 relaxation of a reaction's end in our DFT code, 2 runs (210 atoms): 479 to 508 s each on 16 vCPUs (AMD EPYC, AMD EPYC 9755).", "HSE06 elastic band in our DFT code (210 atoms): 5,531 s on 32 vCPUs (AMD EPYC 9755).", "HSE06 single point with a search for lower states in our DFT code, 2 runs (210 atoms): 33 to 34 s each on one H100.", "HSE06 single point with a search for lower states in our DFT code (210 atoms): 1,102 s on 32 vCPUs (AMD EPYC 9755).", "HISS single point with a search for lower states in our DFT code, 3 runs (208 to 210 atoms): 48 to 64 s each on one H100.", "HISS single point with a search for lower states in our DFT code (210 atoms): 642 s on 32 vCPUs (AMD EPYC).", "RPBE single point with a search for lower states in our DFT code, 4 runs (208 to 210 atoms): 84 to 179 s each on 16 vCPUs (AMD EPYC, AMD EPYC 9755, Intel Xeon).", "r²SCAN+rVV10 single point with a search for lower states in our DFT code, 4 runs (208 to 210 atoms): 103 to 327 s each on 16 vCPUs (AMD EPYC, Intel Xeon).", "r²SCAN displacements of hydrogen in our DFT code, 3 runs (210 atoms): 424 to 757 s each on 16 vCPUs (AMD EPYC, Intel Xeon)."]}